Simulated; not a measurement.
{"formula": "Na2Fe(SO4)2·2H2O", "space_group": "P2_1/c", "property": "a calculation that gave no result", "of": {"calculation": "Bader's analysis"}, "method": {"name": "Bader's analysis, for the crystal as relaxed in r²SCAN+U (U = 2.5 eV on Fe)", "program": "dft"}, "notes": ["The remaining notes are on the crystal's structure and ground state.", "In our tests on oxides, the gap in r²SCAN with a U missed measured ones by 0.5 eV on average, and was about as often too wide as too narrow.", "r²SCAN+U can choose the wrong magnetic order, or give one to a crystal that really has none."], "structure": {"cell": {"a": 5.72, "b": 12.916, "c": 5.453, "beta": 105.96}, "sites": [["Na", "4e", 0.4243, 0.1175, 0.7464], ["Fe", "2a", 0, 0, 0], ["H", "4e", 0.0927, 0.2044, -0.0027], ["H", "4e", 0.3172, 0.1533, 0.1885], ["S", "4e", 0.223, 0.6175, 0.0734], ["O", "4e", 0.013, 0.1696, 0.4894], ["O", "4e", 0.1886, 0.1402, 0.0299], ["O", "4e", 0.2318, 0.5397, 0.873], ["O", "4e", 0.2661, 0.5609, 0.3225], ["O", "4e", 0.4245, 0.6914, 0.0909]], "relaxed_in": "r²SCAN+U (U = 2.5 eV on Fe)", "starting_structure": "a calculated one from the Materials Project"}, "ground_state": {"method": "r²SCAN+U", "program": "dft", "energy_above_hull_meV_per_atom": 0, "magnetic_order": "antiferromagnetic"}, "notes_on_the_results": {"notes": ["The DFT code has no result, since this run didn't finish."]}, "run_times": {"this_calculation": ["r²SCAN+U single point with Bader charges, stopped by an error, 2 runs (76 atoms, 56 k-points, spin-polarised): 8.6 to 9.7 min each on 16 vCPUs (AMD EPYC).", "r²SCAN+U single point with Bader charges, stopped by an error (76 atoms, 56 k-points, spin-polarised): 13 min on 32 vCPUs (AMD EPYC).", "Together these used 12 vCPU-hours."]}}